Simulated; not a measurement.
{"formula": "La2Ni4AlP3", "space_group": "P-4m2", "property": "orbital make-up of the electronic states", "method": {"name": "r²SCAN, with Löwdin's projections of the states", "program": "our DFT code", "known_error": "In our tests on 61 crystals, our DFT code and VASP agreed within 0.05 eV on a centre and 1 point on a share nine times in ten, but another choice of orbitals often changes a share by 10 to 60% of itself, and typically moves a centre by 0.1 eV, or by 0.3 for an early metal's d and 0.7 for a metal's p."}, "notes": ["Our DFT code projects the states on free atoms' orbitals, made orthogonal by Löwdin's method, and our own script averages over energy, so counts and shares are approximate.", "A shell's centre is the mean energy of the middle 80% of its filled states, over all its element's atoms, and its marks are the means around their 10% and 90% points. Its count includes its share of the bonds, so a formally empty shell has one too.", "Energies are from the Fermi level, and states are counted down to −12 eV, or −17 for La 5d, Al 3p and P 3p. A shell may have gaps between its marks, so its centre is a mean and needn't be a level. Weight in a distant band can pull a mark far out, and the centre too.", "Densities of states are of both spins, and are converged to about 5%, except beside narrow peaks and in dips. Those at the Fermi level are averaged over about 0.1 eV, so beside a steep edge they take in its tail.", "The rest of the states lies in shells that aren't named, such as most elements' outer s, or in no orbital, as between the atoms. Most metals' empty p shells aren't projected on, so their neighbours' counts and shares take in part of that weight.", "The d shell of La is wide enough to take in part of the neighbours' states, so its weight in the filled states and at the Fermi level can be too high.", "The f shell of La is empty in the free atom, so its count is mixed in from other states, and its weight in the filled states and at the Fermi level depends much on the projection."], "structure": {"cell": {"a": 4.021, "c": 9.665}, "sites": [["La", "2g", 0, 0.5, 0.2418], ["Ni", "1a", 0, 0, 0], ["Ni", "1b", 0.5, 0.5, 0], ["Ni", "2g", 0, 0.5, 0.6295], ["Al", "1c", 0.5, 0.5, 0.5], ["P", "1d", 0, 0, 0.5], ["P", "2g", 0, 0.5, 0.8745]], "relaxed_in": "r²SCAN", "starting_structure": "a calculated one from the Alexandria database"}, "values": {"filled_shells": {"La 5d": {"electrons_per_atom": 2.4, "centre_eV": -3.12, "lower_mark_eV": null, "upper_mark_eV": -0.4}, "La 4f": {"electrons_per_atom": 0.2, "centre_eV": -2.11, "lower_mark_eV": -5.5, "upper_mark_eV": -0.3}, "Ni 3d": {"electrons_per_atom": 8.9, "centre_eV": -2.15, "lower_mark_eV": -3.9, "upper_mark_eV": -0.8}, "Al 3p": {"electrons_per_atom": 2.1, "centre_eV": null, "lower_mark_eV": null, "upper_mark_eV": -0.4}, "P 3p": {"electrons_per_atom": 3.8, "centre_eV": -4.26, "lower_mark_eV": -6.4, "upper_mark_eV": -1.3}}, "states_at_the_fermi_level_per_eV_per_atom": 0.46, "mean_states_per_eV_per_atom_in_ranges_from_the_fermi_level": {"−1.5 to 0 eV": 0.81, "−0.3 to 0 eV": 0.58, "0 to 0.3 eV": 0.42, "0 to 1.5 eV": 0.3}, "shares_at_the_fermi_level_percent": {"Ni 3d": 43, "La 5d": 20, "P 3p": 18, "Al 3p": 6, "La 4f": 4, "the rest": 9}, "states_at_the_fermi_level_per_eV_per_atom_of_its_element": {"La 5d": 0.46, "La 4f": 0.086, "Ni 3d": 0.5, "Al 3p": 0.29, "P 3p": 0.27}}, "ground_state": {"method": "r²SCAN", "program": "our DFT code", "energy_above_hull_meV_per_atom": 101, "magnetic_order": "none"}, "notes_on_the_results": {"notes": ["Part of Al 3p lies far down, among the s bands, which pull its lower mark down to −12.2 eV, and can pull its centre too, which comes out at −3.92 eV, so neither is given as a value.", "Part of La 5d lies far down, among the s bands, which pull its lower mark down to −9.1 eV, so that isn't given as a value.", "Within 1.5 eV of the Fermi level the density of states, per eV and atom and averaged over about 0.1 eV, is highest (1.20) at the lower end of that range. Within 1.5 eV of the Fermi level it is lowest (0.14) at +1.25 eV."]}, "run_times": {"this_property": ["Our DFT code, r²SCAN single point with density of states (10 atoms, 324 k-points, 1,792-point k-mesh for the density of states): 32 s on 16 vCPUs (AMD EPYC)."]}}